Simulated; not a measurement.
{"property": "core-level binding energies and their shifts (XPS)", "surface": "4H-SiC(0001), with one OH on each top Si atom", "species": "Hf(OMe)4 (tetramethoxohafnium), adsorbed whole. Its Hf is bonded to 3 O of the surface. It accepts 3 hydrogen bonds.", "structure_from": "r²SCAN+rVV10 in our DFT code relaxed it, after a search with a learned potential. It's the lowest structure found in which the adsorbate stays whole, and its reactions, which may lead lower, weren't searched for. In that functional it lies at -1.88 eV from the clean slab and the free adsorbate.", "series": ["Core levels after adsorption of compounds of Hf on 4H-SiC(0001), with one OH on each top Si atom, changing the ligands"], "slab": "The slab was cut from the bulk crystal, with 4 bilayers and an H-capped back. The lowest bilayer and its H are held. The best arrangements from annealing with the learned potential PET-MAD-S were at most 0.01 eV lower in DFT. Here its cell has 52 C, 48 Si, 36 H, 16 O and Hf in all, on 0.98 nm², which makes 1.02 of the added species per nm². The full, ordered layer is an idealised ending. It ends on a hexagonally stacked bilayer, which is one of this polytype's two sorts of terrace.", "definition": "A binding energy is the energy that takes one electron out of that atom's core shell, with the other electrons relaxed and the nuclei held, as in the main line of an X-ray photoelectron spectrum (XPS). It counts from the clean face's vacuum level, with the substrate's own lines held where they are on the clean face, as spectra are aligned in practice. A measured spectrum counts from the sample's Fermi level, and so lies several eV lower, so it's the distances between the lines here, the substrate's included, that compare with one. A shift is this line less the other, so that a positive one is a higher binding energy. Its initial-state part is the change in the depth of the shell's Kohn–Sham level without a hole, and its final-state part is the rest, which is negative where the hole is better screened. Satellites, multiplets and vibrations are left out.", "method": "Plane-wave PAW DFT in VASP 6.6.1, in r²SCAN, HSE06 and PBEsol, all on that one structure, with a cutoff of 450 eV, real-space projectors, Gaussian smearing of 0.05 eV, the Γ point, and the Coulomb kernel cut off across the vacuum. The PAW files are C, Si_GW, H, O and Hf_sv_GW. Each energy is the difference of two self-consistent total energies, with and without the hole (ΔSCF). The hole is spherical and has no spin, and the rest of the core is frozen. The runs have no spin. The electron leaves the slab. Our own classical correction turns the thin slab, with a hole in every cell, into a thick solid with one hole. It treats the hole as a charge in a layered dielectric (after Komsa and Pasquarello, Phys. Rev. Lett. 110, 095505, 2013), whose permittivity is the slab's own answer to a field in r²SCAN. With a hole the bands' fillings are held, with few or no empty bands, so VASP's warnings of too few bands and of their order are expected. The energy is minimised until a step gains under 3 meV, or for at most 16 steps (twice, if those still gain over 30), in PBEsol from the ground state's orbitals, and then in each other functional from the last one's. That aims at the state which grows out of the ground state, though where the hole pulls an empty level down, electrons can drift into it. Charges are Bader's, from critic2, and count the hole's own. They're only a rough guide to a shift, since a hole makes its atom's basin swell, and the border between two atoms of one element moves easily. So a species' gain of Bader electrons overstates what the hole draws from the slab, most of all where its atom is bonded to the surface. A bond here is a distance within about 0.4 Å of the sum of two covalent radii.", "scale": "The calculation gives only differences, so each functional is made to match one measured line of each element, which no shift depends on: Hf 4f7/2 at 14.2 eV from the Fermi level in hafnium (as given by the X-Ray Data Booklet), with HSE06 made to match r²SCAN on HfCl4 gas instead; O 1s at 539.9 eV in H2O gas (as given by Ozaki et al., 2016); C 1s at 290.84 eV in CH4 gas (as given by Wang and Chong, 2025); Si 2p3/2 at 107.1 eV in SiH4 gas (our estimate from the 107.3 eV that Ozaki et al., 2016 give for Si 2p, which we take for the doublet's centre). ", "known_errors": "Our lab check was on bare and ended faces of Si, Ge, diamond and SiC, small organic molecules on Si and Ge, and bare III–V faces. r²SCAN missed 31 measured shifts between two lines of one element in one sample by 0.12 eV on average, or 25% of their mean size (HSE06 by 0.12 eV and PBEsol by 0.14 eV), and by 0.6 at most, and had the right sign in 24 of the 25 of 0.2 eV or more. It missed 6 distances between lines of unlike elements by 0.17 eV on average, or 0.06% (HSE06 by 0.16 eV and PBEsol by 0.24 eV), and by 0.3 at most. In a change of those from one species or surface to another it missed by 0.23 eV, or 25% of the changes' mean size. That met our own marks. It had no case like this one, with such a species on this sort of substrate, so these values' errors may be larger. A transition metal's own line in a compound is less sure: r²SCAN missed 6 measured shifts of Ti, Cr, Fe and Co between gases by 0.45 eV on average, or 18% (HSE06 by 0.30 eV). The scale of Hf is set in a metallic crystal, and carries over to other materials less well. On such scales r²SCAN's binding energies of gases were off from measurements by -0.1 to +0.1 eV for Sn, -1.2 to -0.3 eV for Ti, -1.1 to -0.3 eV for Cr, +0.3 to +0.4 eV for Fe and +0.2 to +0.9 eV for Co (at most 0.3%), and no other element was tested. A distance between such a line and another element's has that error too, and shifts between like compounds should be surer. On the molecules by which we chose the PAW files, r²SCAN's shifts differed on average from those of all-electron PySCF, whose whole core relaxes, by 0.04 eV for Hf (2%; 3 molecules; 0.25 eV in the final-state part alone), 0.03 eV for O (2%; 8 molecules; 0.05 eV in the final-state part alone), 0.05 eV for C (1%; 10 molecules; 0.03 eV in the final-state part alone) and 0.18 eV for Si (7%; 6 molecules; 0.11 eV in the final-state part alone). In tests on a few insulators and semiconductors, a line moved by 0.03 eV on average and 0.16 at most with the holes twice as far apart, at the same coverage (21 holes, in PBEsol); by 0.03 eV on average and 0.10 at most with a thicker slab (9 holes, in PBEsol); by 0.01 eV on average and 0.08 at most with a finer k-mesh (15 holes, in PBEsol); by 0.03 eV on average and 0.13 at most with a cutoff of 600 eV and exact projectors (9 holes, in r²SCAN). Between our thin slabs of one compound, the distance of the substrate's own lines from each other varies by up to about 0.4 eV (0.7 in SrTiO₃). No shift of a surface species from a free molecule was checked against measurements, and such a one also has the error of the face's vacuum level. The lines are for this coverage, and include the field of the species in the other cells. In three PBEsol tests outside metals, a quarter of the coverage moved a line by 0.14 to 0.37 eV, or 14 to 27% of the species' change to the vacuum level. A line also depends on its structure: bonds 0.02 Å shorter moved one molecule's Hf 4f by 0.22 eV.", "substrate": {"about": "Its own lines are of a hole on one atom near the clean slab's middle, which is only 6 Å under its outermost atoms, moved by their initial-state shifts to the mean of that element's atoms there.", "binding_energy_eV": {"Si 2p3/2": {"r²SCAN": 105.33, "HSE06": 105.47, "PBEsol": 105.29}, "C 1s": {"r²SCAN": 287.65, "HSE06": 287.85, "PBEsol": 287.87}}, "electronic_permittivity_in_the_slab's_middle_in_r²SCAN": 6.5, "change_of_the_vacuum_level_from_the_clean_face's_in_r²SCAN_eV": 0.11}, "lines": [{"line": "Hf 4f7/2", "atom": "Hf1", "which_is": "Hf in Hf(OMe)4, bonded to 4 O, and to 3 O of the surface", "atoms_like_it_with_itself": 1, "bond_lengths_ang": {"O": [1.96, 2.04, 2.04, 2.04], "surface O": [2.39, 2.41, 2.41]}, "height_over_the_clean_face's_outermost_heavy_atom_ang": 1.7, "binding_energy_eV": {"r²SCAN": 20.97, "HSE06": 20.99, "PBEsol": 20.62}, "shifts": [{"from": "free Hf(OMe)4's Hf bonded to 4 O", "eV": {"r²SCAN": -0.56, "HSE06": -0.56, "PBEsol": -0.58}, "initial-state_part_in_r²SCAN_eV": 0.67, "final-state_part_in_r²SCAN_eV": -1.23}], "in_r²SCAN": {"bader_charge_without_and_with_the_hole_e": [2.63, 2.77], "species'_gain_of_bader_electrons_with_the_hole": 0.22, "correction_for_the_hole's_images_already_included_eV": 3.93}}, {"line": "O 1s", "atom": "O2", "which_is": "O in Hf(OMe)4, bonded to C and Hf", "atoms_like_it_with_itself": 4, "bond_lengths_ang": {"C": [1.42], "Hf": [2.04]}, "hydrogen_bonds": ["accepted from O, 1.56 Å from the H"], "height_over_the_clean_face's_outermost_heavy_atom_ang": 1.9, "binding_energy_eV": {"r²SCAN": 535.6, "HSE06": 535.56, "PBEsol": 535.75}, "shifts": [{"from": "free Hf(OMe)4's O bonded to C and Hf", "eV": {"r²SCAN": -1.29, "HSE06": -1.31, "PBEsol": -1.26}, "initial-state_part_in_r²SCAN_eV": -0.11, "final-state_part_in_r²SCAN_eV": -1.18}], "in_r²SCAN": {"bader_charge_without_and_with_the_hole_e": [-1.21, -0.71], "species'_gain_of_bader_electrons_with_the_hole": 0.14, "range_of_the_like_atoms'_initial-state_shifts_from_this_one_eV": [-0.34, 0.1], "correction_for_the_hole's_images_already_included_eV": 3.91}}, {"line": "C 1s", "atom": "C3", "which_is": "C in Hf(OMe)4, bonded to 3 H and O", "atoms_like_it_with_itself": 4, "bond_lengths_ang": {"H": [1.09, 1.1, 1.1], "O": [1.41]}, "height_over_the_clean_face's_outermost_heavy_atom_ang": 3.0, "binding_energy_eV": {"r²SCAN": 290.57, "HSE06": 290.58, "PBEsol": 290.53}, "shifts": [{"from": "the substrate's own line", "eV": {"r²SCAN": 2.91, "HSE06": 2.72, "PBEsol": 2.67}, "initial-state_part_in_r²SCAN_eV": 0.76, "final-state_part_in_r²SCAN_eV": 2.15}, {"from": "free Hf(OMe)4's C bonded to 3 H and O", "eV": {"r²SCAN": -1.41, "HSE06": -1.43, "PBEsol": -1.4}, "initial-state_part_in_r²SCAN_eV": -0.3, "final-state_part_in_r²SCAN_eV": -1.11}], "in_r²SCAN": {"bader_charge_without_and_with_the_hole_e": [0.52, -0.57], "species'_gain_of_bader_electrons_with_the_hole": 0.11, "range_of_the_like_atoms'_initial-state_shifts_from_this_one_eV": [-0.04, 0.06], "correction_for_the_hole's_images_already_included_eV": 4.06}}, {"line": "O 1s", "atom": "O4", "which_is": "surface O bonded to H and Si, and to Hf of the species", "atoms_like_it_with_itself": 3, "bond_lengths_ang": {"H": [0.97], "Si": [1.67], "species Hf": [2.41]}, "hydrogen_bonds": ["donated to O, 2.16 Å from the H"], "height_over_the_clean_face's_outermost_heavy_atom_ang": 0.0, "binding_energy_eV": {"r²SCAN": 537.3, "HSE06": 537.29, "PBEsol": 537.2}, "in_r²SCAN": {"bader_charge_without_and_with_the_hole_e": [-1.5, -0.92], "range_of_the_like_atoms'_initial-state_shifts_from_this_one_eV": [0.0, 0.19], "correction_for_the_hole's_images_already_included_eV": 3.54}}], "agreement_of_the_functionals": {"shifts_whose_sign_they_agree_on": 4, "shifts_whose_sign_they_disagree_on": 0, "their_mean_span": "0.09 eV, or 6% of the shifts' mean size"}, "clean_face's_top_atoms'_binding_energies_in_r²SCAN_eV": ["O bonded to H and Si, 0.0 Å deep: 536.83", "C bonded to 4 Si, 2.3 Å deep: 287.61"], "structure": {"about": "In Å, with z along the outward normal. The atoms with lines are numbered, and the rest of the species and the slab's nearest atoms follow.", "cell_ang": [[10.652, 0.0, 0.0], [-5.326, 9.225, 0.0], [0.0, 0.0, 27.0]], "atoms": ["Hf1 0.00 0.00 0.00", "O2 -1.06 -1.73 0.20", "C3 2.89 0.07 1.32", "O4 0.89 -1.44 -1.72", "C -0.83 2.78 1.11", "O -1.07 1.73 0.20", "H -0.23 2.45 1.96", "H -0.30 3.60 0.61", "H -1.78 3.18 1.49", "O 2.03 -0.01 0.21", "H 2.32 0.06 2.25", "H 3.58 -0.79 1.31", "H 3.49 0.99 1.28", "C -0.77 -2.78 1.10", "H -0.27 -3.61 0.58", "H -1.70 -3.17 1.54", "H -0.12 -2.44 1.91", "C -1.01 0.04 2.87", "O 0.06 0.01 1.96", "H -1.40 -0.97 3.06", "H -0.67 0.45 3.83", "H -1.84 0.66 2.51", "H 1.54 -2.05 -1.31", "H -1.57 -2.55 -1.03", "H -1.57 2.54 -1.03", "H 2.99 -0.01 -1.03", "Si 0.88 -1.54 -3.39", "O -1.66 -0.01 -1.71", "O 0.89 1.44 -1.72", "O -1.91 -3.24 -1.70", "O -1.91 3.24 -1.70", "O 3.74 -0.01 -1.71", "H 1.52 2.06 -1.32", "H -2.53 -0.02 -1.26", "O -4.47 4.65 -1.70", "O -4.47 -4.65 -1.70", "C -0.01 0.00 -3.96", "C 2.65 -1.54 -3.96", "C -0.02 -3.08 -3.94", "H -1.69 -5.36 -1.29", "H 3.63 -3.87 -1.29", "O 3.43 -3.02 -1.71", "H -3.88 3.99 -1.31", "H -3.87 -4.00 -1.31", "H 5.42 1.26 -1.30", "H 5.42 -1.26 -1.30"]}, "run_times": ["the ground state of a slab in VASP, in PBEsol and then r²SCAN and then HSE06, with its answer to a field (153 atoms): 1,298 s on 16 vCPUs (Intel Xeon).", "a core hole of a slab in VASP, in PBEsol and then r²SCAN and then HSE06, 4 runs (153 atoms): 727 to 1,156 s each on 16 vCPUs (AMD EPYC, Intel Xeon)."]}